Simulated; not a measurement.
{"formula": "Mg(HF2)2", "space_group": "Fddd", "property": "refractive index and optical absorption", "method": {"name": "r²SCAN by independent particles, moved to HSE06's gap, without excitons, local fields, phonons or spin–orbit coupling", "program": "dft", "known_error": "In our tests on 54 crystals with direct gaps over 1.2 eV, it missed the refractive index measured below the gap by 3% on average, while Abbe numbers were about a quarter too high, and absorption near the edge was often only half the measured."}, "notes": ["The onsets rest on HSE06's gap, which is too narrow in such halides, and leave out excitons, which lower a real edge and so take back part of that error. In our tests on five, that gap lay from 1.5 eV under the measured edge of absorption to 0.3 above it.", "The remaining notes are on the crystal's structure and ground state.", "The gap of a halide in r²SCAN is typically 25 to 35% too narrow, by our tests."], "structure": {"origin_choice": 2, "cell": {"a": 5.366, "b": 9.01, "c": 9.561}, "sites": [["Mg", "8a", 0.125, 0.125, 0.125], ["H", "16g", 0.125, 0.125, 0.5055], ["F", "32h", 0.0393, 0.2953, 0.9908]], "relaxed_in": "r²SCAN", "starting_structure": "a calculated one, made by putting other elements into a structure from the Materials Project or the Crystallography Open Database and relaxing it with the learned potential PET-OMat"}, "values": {"refractive_index_at_long_wavelengths": 1.4, "electronic_permittivity": 1.95, "refractive_index_at_589_nm": 1.4, "refractive_index_at_589_nm_by_polarisation": {"along a": 1.43, "along b": 1.41, "along c": 1.36}, "birefringence_at_long_wavelengths": 0.067, "birefringence_at_589_nm": 0.068, "abbe_number": 140, "onset_of_direct_absorption_at_1_per_μm_eV": 10.12, "onset_above_band_gap_eV": 0.21, "onset_of_direct_absorption_at_10_per_μm_eV": 10.73, "direct_absorption_at_589_nm_per_μm": 0, "efficiency_of_an_ideal_solar_cell_0.5_μm_thick_by_direct_absorption_percent": 0.0}, "ground_state": {"method": "r²SCAN", "program": "dft", "energy_above_hull_meV_per_atom": 44, "magnetic_order": "none"}, "notes_on_the_results": {"notes": ["Every transition is moved up by 1.46 eV, which makes the least direct gap 9.91 eV, as in HSE06. That is also its band gap.", "The transition across r²SCAN's least direct gap, at Γ, is forbidden or nearly so: its Kane energy 2|p|²/m is under 0.01 eV. The first transition at that point whose mean Kane energy is 1 eV or more lies 0.07 eV higher.", "Some polarisation reaches 1 per μm at 10.00 eV, and at 10.50 eV all of them do, a spread of 0.50 eV. By axis, it is first reached at 10.00 eV along a, 10.50 eV along b and 10.38 eV along c."]}, "run_times": {"this_property": ["HSE06 single point with band energies (14 atoms, 45 k-points, bands at 3 k-points): 9 s on 16 vCPUs (Intel Xeon).", "r²SCAN single point with independent-particle optics (14 atoms, 135 k-points, 77 bands, k·p interpolation between the k-points): 48 s on 4 vCPUs (Intel Xeon).", "r²SCAN single point with independent-particle optics (14 atoms, 135 k-points, 1 k-point for the optics, 27 empty bands): 9 s on 4 vCPUs (Intel Xeon).", "Together these used 6.2 vCPU-minutes."]}}